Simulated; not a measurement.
{"formula": "VCoIr2", "space_group": "P4/mmm", "property": "magnetic ground state among collinear orders", "method": {"name": "r²SCAN", "program": "dft", "known_error": "On metals of V to Ni other than oxides and halides in our tests, it told rightly whether a magnet has a net moment or is an antiferromagnet in 82 of 96, made strong magnets' net moments 14% too large on average, and gave moments to 13 of 22 that have no magnetic order. Its competing phases and elements may have used any of our builds. Put on one zero, their energies agreed within 0.13 meV per atom in nine of ten, but about one magnetic run in fifty ended in another state."}, "notes": ["The moments are spins alone, and a site's is that within a sphere whose radius is about 0.4 of its atom's shortest bond.", "The values with spin–orbit coupling rest on a further run, with no atom moved and the spins started along c. All the others leave it out.", "r²SCAN puts the magnetic metals Cr, Fe and Co too low in energy beside many of their compounds, so one that has been made can seem unstable, most of all where that element is among its competing phases.", "Plain r²SCAN's moments in the antiferromagnetic metals that we tested were about right where the measured ones are large, but 1 to 2 μB too high where those are about 2 μB or less. Plain r²SCAN also gives moments, small or large, to many metals that have no magnetic order."], "caution": "Some of these results are doubtful; see the notes after them.", "structure": {"cell": {"a": 3.788, "c": 3.61}, "sites": [["V", "1a", 0, 0, 0], ["Co", "1c", 0.5, 0.5, 0], ["Ir", "2e", 0, 0.5, 0.5]], "relaxed_in": "r²SCAN", "starting_structure": "a calculated one from the Alexandria database"}, "values": {"magnetic_order": "antiferromagnetic", "kind_of_order_is_decided_in_this_method": true, "net_moment_μB_per_formula_unit": 0.0, "site_moments_μB": {"Co": [1.38, -1.38]}, "with_spin_orbit": {"sizes_of_spin_moments_μB": {"Co": 1.38}}, "without_it_on_the_same_k_points": {"sizes_of_spin_moments_μB": {"Co": 1.4}}, "list_of_orders": [{"order": "the ground state's order (spins opposed in none of the Co–Co pairs at 3.61 Å and all at 3.77 Å)", "energy_meV_per_magnetic_atom": -34}, {"order": "spins opposed in all of the Co–Co pairs at 3.61 Å and none at 3.77 Å", "energy_meV_per_magnetic_atom": -32}, {"order": "spins opposed in all of the Co–Co pairs at 3.61 Å and half at 3.77 Å (0.9 μB on Co)", "energy_meV_per_magnetic_atom": -10.2}, {"order": "spins opposed in none of the Co–Co pairs at 3.61 Å and half at 3.77 Å (0.8 μB on Co)", "energy_meV_per_magnetic_atom": -3.3}, {"order": "no moments", "energy_meV_per_magnetic_atom": 0}]}, "ground_state": {"method": "r²SCAN", "program": "dft", "energy_above_hull_meV_per_atom": 44}, "notes_on_the_results": {"notes": ["By their coarse meshes of k-points, the list's energies can be several meV off.", "Spins are parallel out to 3.61 Å, and opposed in all of the Co–Co pairs at 3.79 Å and in all at 5.23 Å. The spins form alternating (110) layers, 2.7 Å apart.", "This is the lowest state found from eight collinear starts. The list's distances and energies, per Co, are from rougher runs with fewer k-points, on the structure relaxed from parallel spins. With the two compared states relaxed and with the full k-points, this state lies 43 meV per Co below the state without moments."]}}